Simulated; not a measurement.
{"formula": "BiAsSe3", "space_group": "P2_1/m", "property": "refractive index and optical absorption", "method": {"name": "r²SCAN+rVV10 by independent particles, moved to HSE06's gap, without excitons, local fields, phonons or spin–orbit coupling", "program": "dft", "known_error": "In our tests on 54 crystals with direct gaps over 1.2 eV, it missed the refractive index measured below the gap by 3% on average, while Abbe numbers were about a quarter too high, and absorption near the edge was often only half the measured."}, "notes": ["If p, d or f levels of Bi form a band edge, spin–orbit coupling mixes them, which can shrink the spread between polarisations.", "The onsets share the error of HSE06's gap. In our tests on 56 compounds of Tl, Pb or Bi, HSE06 without spin–orbit coupling missed the measured gap by 0.5 eV on average, and was usually too wide.", "The remaining notes are on the crystal's structure and ground state.", "The ground state's two gaps alone don't show whether spin–orbit coupling has inverted the bands.", "Without spin–orbit coupling, the gap in r²SCAN+rVV10 of a compound of Pb, Bi or Po can be far wider than the real one, as it is in PbTe and Bi₂Te₃.", "With spin–orbit coupling a gap in r²SCAN+rVV10 is usually too narrow, unless the bands are inverted, so it needn't be nearer the real one than the gap without."], "caution": "Some of these results are doubtful; see the notes after them.", "structure": {"cell": {"a": 6.305, "b": 3.93, "c": 10.842, "beta": 96.2}, "sites": [["Bi", "2e", 0.1861, 0.25, 0.1335], ["As", "2e", 0.2596, 0.25, 0.4812], ["Se", "2e", 0.577, 0.25, 0.3692], ["Se", "2e", 0.7568, 0.25, 0.055], ["Se", "2e", 0.9303, 0.25, 0.6738]], "relaxed_in": "r²SCAN+rVV10", "starting_structure": "a calculated one from the Alexandria database"}, "values": {"refractive_index_at_long_wavelengths": 4.29, "electronic_permittivity": 18.4, "refractive_index_at_589_nm": 5.25, "refractive_index_at_589_nm_by_polarisation": {"at 5° from a": 4.45, "along b": 5.82, "nearly perpendicular to the ab plane": 5.55}, "birefringence_at_long_wavelengths": 1.03, "birefringence_at_589_nm": 1.376, "abbe_number": null, "onset_of_direct_absorption_at_1_per_μm_eV": 1.19, "onset_above_band_gap_eV": 0.45, "onset_of_direct_absorption_at_10_per_μm_eV": 1.52, "direct_absorption_at_589_nm_per_μm": 45, "efficiency_of_an_ideal_solar_cell_0.5_μm_thick_by_direct_absorption_percent": 17.2}, "ground_state": {"method": "r²SCAN+rVV10", "program": "dft", "energy_above_hull_meV_per_atom": 66, "magnetic_order": "none"}, "notes_on_the_results": {"notes": ["Every transition is moved up by 0.22 eV, which makes the least direct gap 1.10 eV, as in HSE06. The band gap in HSE06 is 0.74 eV, and without phonons nothing is absorbed between the two.", "The transition across r²SCAN+rVV10's least direct gap, at Γ, is allowed: its Kane energy 2|p|²/m is 1.93 eV, as a mean over polarisations.", "Some polarisation reaches 1 per μm at 1.12 eV, and at 1.24 eV all of them do, a spread of 0.12 eV. The first polarisation lies nearly perpendicular to the ab plane and the last at 16° from a, 79° apart.", "Up to 8 eV, the mean ε₂, smoothed, has a peak of 26 at 2.7 eV.", "Light of 589 nm lies above the direct gap, so the index there is the real part of a complex one, which we haven't tested and which can change fast with the wavelength. The mean index doesn't rise from 656 nm to 486, where it is 5.37 and 4.58, so it has no Abbe number.", "Sunlight (AM1.5G) offers 58.5 mA/cm² above the band gap of 0.74 eV, of which a film 500 nm thick on a mirror, with no reflection at its front, absorbs 41.6 by direct transitions. With only the radiative loss of a perfect absorber with that gap, a film's efficiency would be 17.2%. With so indirect a gap a real film also absorbs with a phonon's help, as silicon does, and could be far more efficient.", "Spin–orbit coupling, which is left out, narrows the least direct gap by 0.33 eV, and may move the onsets by as much. A solar cell's efficiency could be far from this one."]}, "run_times": {"this_property": ["HSE06 single point with band energies (10 atoms, 70 k-points, bands at 7 k-points): 53 s on 16 vCPUs (AMD EPYC).", "r²SCAN+rVV10 single point with independent-particle optics (10 atoms, 140 k-points, 49 empty bands): 20 min on 4 vCPUs (AMD EPYC).", "r²SCAN+rVV10 single point with independent-particle optics (10 atoms, 140 k-points, 1 k-point for the optics, 16 empty bands): 18 s on 16 vCPUs (AMD EPYC).", "Together these used 1.7 vCPU-hours."]}}